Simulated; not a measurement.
{"formula": "Sr2ZnPN", "space_group": "P2_1/m", "property": "orbital make-up of the electronic states", "method": {"name": "r²SCAN, with Löwdin's projections of the states", "program": "our DFT code", "known_error": "In our tests on 61 crystals, our DFT code and VASP agreed within 0.05 eV on a centre and 1 point on a share nine times in ten, but another choice of orbitals often changes a share by 10 to 60% of itself, and typically moves a centre by 0.1 eV, or by 0.3 for an early metal's d and 0.7 for a metal's p."}, "notes": ["Our DFT code projects the states on free atoms' orbitals, made orthogonal by Löwdin's method, and our own script averages over energy, so counts and shares are approximate.", "A shell's centre is the mean energy of the middle 80% of its filled states, over all its element's atoms, and its marks are the means around their 10% and 90% points. Its count includes its share of the bonds, so a formally empty shell has one too.", "What a shell has below the lowest energy that is counted, as in the 2s bands of N, O and F, is left out, so its count can be short.", "In our tests against measurement (in arXiv:1505.05245 and arXiv:2007.11150), r²SCAN put the d states of Zn and Cd 1.6 to 3.2 eV too high.", "Energies are from the valence-band top, and states are counted down to −12 eV, or −17 for Zn 3d. A shell may have gaps between its marks, so its centre is a mean and needn't be a level. Weight in a distant band can pull a mark far out, and the centre too.", "The shares of the highest filled and the lowest empty state are means over any states that are degenerate with them. Those within 0.3 eV can differ, since a flatter band nearby can outweigh that state.", "The rest of the states lies in shells that aren't named, such as most elements' outer s, or in no orbital, as between the atoms. Most metals' empty p shells aren't projected on, so their neighbours' counts and shares take in part of that weight.", "The empty d shell of Sr is projected on for the shares, and not for the counts.", "The d shell of Sr is wide enough to take in part of the neighbours' states, so its weight in the filled states can be too high.", "The remaining notes are on the crystal's structure and ground state.", "The gap in r²SCAN is typically 20 to 30% too narrow, by our tests."], "values": {"filled_shells": {"Zn 3d": {"electrons_per_atom": 9.9, "centre_eV": -7.05, "lower_mark_eV": -7.2, "upper_mark_eV": -6.8}, "P 3p": {"electrons_per_atom": 4.8, "centre_eV": -2.13, "lower_mark_eV": -4.5, "upper_mark_eV": -0.9}, "N 2p": {"electrons_per_atom": 4.8, "centre_eV": -1.6, "lower_mark_eV": -3.4, "upper_mark_eV": -0.9}}, "shares_within_0.3_eV_of_the_valence_band_top_percent": {"P 3p": 52, "N 2p": 34, "Sr 4d": 6, "Zn 3d": 5, "the rest": 4}, "shares_within_0.3_eV_of_the_conduction_band_bottom_percent": {"Sr 4d": 74, "N 2p": 4, "P 3p": 2, "the rest": 20}, "shares_of_the_highest_filled_state_percent": {"P 3p": 57, "N 2p": 34, "Zn 3d": 5, "Sr 4d": 1, "the rest": 3}, "shares_of_the_lowest_empty_state_percent": {"Sr 4d": 73, "N 2p": 3, "P 3p": 1, "the rest": 23}}, "structure": {"cell": {"a": 6.794, "b": 3.947, "c": 8.505, "beta": 108}, "sites": [["Sr", "2e", 0.1826, 0.25, 0.3794], ["Sr", "2e", 0.2042, 0.25, 0.966], ["Zn", "2e", 0.5281, 0.25, 0.7475], ["P", "2e", 0.6753, 0.25, 0.3003], ["N", "2e", 0.824, 0.25, 0.8264]], "relaxed_in": "r²SCAN", "starting_structure": "a calculated one from the Alexandria database"}, "ground_state": {"method": "r²SCAN", "program": "our DFT code", "energy_above_hull_meV_per_atom": 0, "magnetic_order": "none"}, "run_times": {"this_property": ["Our DFT code, r²SCAN single point with density of states, 2 runs (10 atoms, 84 k-points, 882-point k-mesh for the density of states): 23 to 25 s each on 16 vCPUs (AMD EPYC).", "Of these, the runs added for the analysis of the shells (methods run: r²SCAN) used 6.1 vCPU-minutes.", "Of these, the runs added for the analysis of the band edges (methods run: r²SCAN) used 6.7 vCPU-minutes.", "A calculation may also rest on runs that weren't added for it."]}}